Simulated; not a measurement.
{"formula": "Ba3Pd3Pt", "space_group": "C2/m", "property": "plasma frequency and Fermi velocity", "method": {"name": "r²SCAN", "program": "The DFT code and BoltzTraP2 26.3.1", "known_error": "In our tests on 28 metals, its plasma frequencies missed the measured ones by 13% in the median and were mostly too high, most of all in the magnets Fe and FeSn, at 1.7 and 2.6 times the measured."}, "notes": ["BoltzTraP2 interpolated the bands from 1159 irreducible k-points. The sums over the Fermi surface are at 300 K, without spin–orbit coupling. The plasma frequency is Drude's, unscreened. All electrons are taken to have one mean free path λ, which isn't calculated. Correlations that make electrons heavier are left out."], "values": {"plasma_frequency_eV": 1.97, "rms_fermi_velocity_1e5_m_per_s": 3.41, "resistivity_times_mean_free_path_1e-16_ohm_m2": 46.2, "lowest_plasma_frequency_eV": 1.62, "highest_plasma_frequency_eV": 2.48, "resistivity_times_mean_free_path_along_best_axis_1e-16_ohm_m2": 30.7, "resistivity_times_mean_free_path_along_worst_axis_1e-16_ohm_m2": 69.3}, "structure": {"cell": {"a": 11.507, "b": 4.496, "c": 15.422, "beta": 97.4}, "sites": [["Ba", "4i", 0.0761, 0, 0.1145], ["Ba", "4i", 0.125, 0, 0.4238], ["Ba", "4i", 0.1804, 0, 0.7351], ["Pd", "4i", 0.2208, 0, 0.9585], ["Pd", "4i", 0.4183, 0, 0.4238], ["Pd", "4i", 0.476, 0, 0.7303], ["Pt", "4i", 0.3697, 0, 0.1179]], "relaxed_in": "r²SCAN", "starting_structure": "a calculated one from the Alexandria database"}, "ground_state": {"method": "r²SCAN", "program": "dft", "energy_above_hull_meV_per_atom": 100, "magnetic_order": "none"}, "notes_on_the_results": {"notes": ["The plasma frequency is 2.48 eV at 11° from [101], 1.69 along b and 1.62 at 21° from a, with a root mean square of 1.97. On their own k-mesh, these sums have 0.36 states per eV and atom at the Fermi level.", "The resistivity times λ is 30.7 × 10⁻¹⁶ Ω m² at 11° from [101], 55.6 along b and 69.3 at 21° from a, with a harmonic mean of 46.2."]}, "run_times": {"this_property": ["r²SCAN single point with band energies, 8 runs (14 atoms, 120 k-points): from 24 s (bands at 60 k-points) to 1.9 min (bands at 320 k-points) on 16 vCPUs (Intel Xeon), summing to 8.7 min.", "BoltzTraP2, band interpolation and Boltzmann transport, 4 runs (14 atoms): from 2 s (5 bands, 414 irreducible k-points) to 7 s (5 bands, 1,159 irreducible k-points) on 4 vCPUs (AMD EPYC), summing to 15 s.", "Together these used 2.3 vCPU-hours."]}}